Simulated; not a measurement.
{"material": "amorphous MgSiO₃ on GaAs", "family": "amorphous insulators on silicon, germanium and other cubic channels", "design": {"channel": "GaAs", "host": "Si", "guest": "Mg", "share": 0.5, "nitrogen": 0}, "what": "one periodic stack of amorphous MgSiO₃ and GaAs(001), with two interfaces", "formula": "Ga48Mg31As40O105Si31", "method": "A stack is periodic, with two abrupt interfaces on GaAs(001), and has no native oxide, interlayer, hydrogen or fixed charge. Both of the channel's faces end in Ga. The insulator has just enough extra anions to take the electrons of the faces' cut bonds. The insulator was melted and quenched between the faces by the learned potential PET-MAD, with every mass set to 25 u, under restraints that keep the channel whole, its back bonds free of anions, the anions apart and the film unpolarised. Then r²SCAN relaxed it for up to about eight steps at one k-point, with the channel's inner planes held, and lined up the two sides by the potentials at their atoms. The insulator's edges are medians over 6 cells of the glass alone, which PET-MAD quenched and r²SCAN relaxed. They are from PBE0 with 1/ε∞ of exact exchange, in one snapshot of PET-MAD's zero-point and 300 K vibrations. The channel's edges are HSE06's at r²SCAN's lattice, with the valence edge raised as spin–orbit coupling raises r²SCAN's. The code is our DFT code, but for the channel's lattice and spin–orbit shift and the glass's ε∞, which are VASP's.", "check_against_measurements": {"summary": "This method failed its check, against internal photoemission from one group on 12 channels and photoemission from seven groups on silicon. Between channels, a change in the insulator's conduction edge over the channel's valence edge was 0.68 eV off (root mean square), where 0.5 was allowed and predicting no change gives 0.70. A change of insulator was 0.69 eV off for electrons, against 0.64, and 0.87 for holes, against 0.92. Without silica, both were about twice as far off as predicting no change. Against internal photoemission, the conduction edges of insulators other than silica lay 0.5 eV too low on silicon, on average, and 0.5 eV too high on germanium. Barriers for holes were 0.7 eV too high on average, and Al₂O₃'s and HfO₂'s on silicon 0.9 to 2.3 eV too high. Nine of the alloy channels weren't compared, SiGe among them. The channel's gap, which the barrier for electrons subtracts, is unchecked, as are the density, the permittivity and the bonds.", "properties": {}}, "caveats": ["The potential feels no long-range field, and it sets where the ions near the interface end up, and so the interface's dipole. Melting eight pairs again in r²SCAN moved their mean barriers by up to 0.7 eV, and the standard errors leave that out.", "A stack has a gap if r²SCAN gives it over 0.3 eV at its one k-point. The others are averaged in, and the mean is unsound if they are the majority.", "By our own rule, a cell is partly crystallised if its cations' strongest Bragg peak is over half a perfect crystal's. Glassy ones have 0.15 to 0.4 of it, and some lie between.", "The hybrid's gaps of these glasses can miss those of real films by about 2 eV either way. Silica's is 9.9 eV against a measured 8.9 (Afanas'ev and Stesmans, 2000)."], "this_stack": {"electron_barrier_ev": 2.689, "hole_barrier_ev": 3.939, "r2scan_gap_at_one_k_point_ev": 1.771}, "mean_of_all_stacks": {"electron_barrier_ev": 2.687, "hole_barrier_ev": 3.942, "percent_with_a_gap": 100.0}, "partly_crystallised": false, "strongest_bragg_peak_of_the_cations": 0.165, "mean_atom_of_the_channel_faces": {"bonds_to_insulator_anions": 2.062, "bonds_to_insulator_cations": 0.312, "bonds_along_the_face": 0.0, "share_with_under_four_bonds": 0.062}, "largest_force_left_ev_angstrom": 0.068, "quench_ps": 14.1, "structure_from_learned_potential": {"lattice_angstrom": [[11.336, 0.0, 0.0], [0.0, 11.336, 0.0], [0.0, 0.0, 34.156]], "sites_fractional": [["Ga", 0.9971, 0.0071, 0.4178], ["Ga", 0.2823, 0.2807, 0.4099], ["Ga", 0.0335, 0.4979, 0.4257], ["Ga", 0.2394, 0.7203, 0.4131], ["Ga", 0.5123, 0.0054, 0.4056], ["Ga", 0.7123, 0.2009, 0.4161], ["Ga", 0.5087, 0.4698, 0.4217], ["Ga", 0.7121, 0.6906, 0.4172], ["As", 0.1243, 0.3752, 0.3746], ["As", 0.382, 0.1338, 0.3692], ["As", 0.1291, 0.8782, 0.3774], ["As", 0.3867, 0.6151, 0.3754], ["As", 0.6271, 0.3605, 0.3749], ["As", 0.8737, 0.1248, 0.3751], ["As", 0.6303, 0.8566, 0.3741], ["As", 0.8781, 0.6058, 0.3801], ["Ga", 0.9984, 0.2514, 0.3324], ["Ga", 0.2497, 0.0005, 0.3327], ["Ga", 0.9956, 0.7488, 0.336], ["Ga", 0.2525, 0.5031, 0.3329], ["Ga", 0.5032, 0.2546, 0.3291], ["Ga", 0.7513, 0.9931, 0.333], ["Ga", 0.4956, 0.7471, 0.332], ["Ga", 0.7533, 0.4961, 0.3339], ["As", 0.125, 0.125, 0.2904], ["As", 0.375, 0.375, 0.2904], ["As", 0.125, 0.625, 0.2904], ["As", 0.375, 0.875, 0.2904], ["As", 0.625, 0.125, 0.2904], ["As", 0.875, 0.375, 0.2904], ["As", 0.625, 0.625, 0.2904], ["As", 0.875, 0.875, 0.2904], ["Ga", 0.0, 0.0, 0.2489], ["Ga", 0.25, 0.25, 0.2489], ["Ga", 0.0, 0.5, 0.2489], ["Ga", 0.25, 0.75, 0.2489], ["Ga", 0.5, 0.0, 0.2489], ["Ga", 0.75, 0.25, 0.2489], ["Ga", 0.5, 0.5, 0.2489], ["Ga", 0.75, 0.75, 0.2489], ["As", 0.125, 0.375, 0.2074], ["As", 0.375, 0.125, 0.2074], ["As", 0.125, 0.875, 0.2074], ["As", 0.375, 0.625, 0.2074], ["As", 0.625, 0.375, 0.2074], ["As", 0.875, 0.125, 0.2074], ["As", 0.625, 0.875, 0.2074], ["As", 0.875, 0.625, 0.2074], ["Ga", 0.0, 0.25, 0.1659], ["Ga", 0.25, 0.0, 0.1659], ["Ga", 0.0, 0.75, 0.1659], ["Ga", 0.25, 0.5, 0.1659], ["Ga", 0.5, 0.25, 0.1659], ["Ga", 0.75, 0.0, 0.1659], ["Ga", 0.5, 0.75, 0.1659], ["Ga", 0.75, 0.5, 0.1659], ["As", 0.125, 0.125, 0.1245], ["As", 0.375, 0.375, 0.1245], ["As", 0.125, 0.625, 0.1245], ["As", 0.375, 0.875, 0.1245], ["As", 0.625, 0.125, 0.1245], ["As", 0.875, 0.375, 0.1245], ["As", 0.625, 0.625, 0.1245], ["As", 0.875, 0.875, 0.1245], ["Ga", 0.0026, 0.9986, 0.0803], ["Ga", 0.2572, 0.2427, 0.085], ["Ga", 0.996, 0.499, 0.0813], ["Ga", 0.2481, 0.7536, 0.0811], ["Ga", 0.5054, 0.9927, 0.084], ["Ga", 0.7542, 0.2549, 0.0823], ["Ga", 0.4978, 0.5027, 0.0823], ["Ga", 0.7615, 0.7428, 0.0831], ["As", 0.1356, 0.3674, 0.0455], ["As", 0.3779, 0.1163, 0.0411], ["As", 0.1215, 0.8679, 0.0356], ["As", 0.3853, 0.6398, 0.0394], ["As", 0.6366, 0.3937, 0.0402], ["As", 0.894, 0.1468, 0.0399], ["As", 0.6426, 0.8775, 0.045], ["As", 0.8822, 0.6282, 0.0373], ["Ga", 0.0531, 0.2433, 0.9935], ["Ga", 0.2374, 0.0122, 0.9976], ["Ga", 0.0281, 0.7161, 0.9853], ["Ga", 0.2501, 0.5065, 0.0082], ["Ga", 0.5409, 0.2259, 0.0151], ["Ga", 0.758, 0.0197, 0.0076], ["Ga", 0.5372, 0.755, 0.9984], ["Ga", 0.7367, 0.5453, 0.9904], ["Mg", 0.3535, 0.7904, 0.6718], ["Mg", 0.4978, 0.1272, 0.7369], ["Si", 0.4725, 0.6461, 0.7476], ["O", 0.4304, 0.9627, 0.7562], ["O", 0.4878, 0.0902, 0.9314], ["Si", 0.8405, 0.0044, 0.9202], ["Mg", 0.7389, 0.8579, 0.558], ["O", 0.1574, 0.1693, 0.529], ["O", 0.9702, 0.7866, 0.4998], ["O", 0.0826, 0.4538, 0.6684], ["O", 0.6223, 0.644, 0.9741], ["O", 0.7269, 0.5694, 0.8189], ["O", 0.5831, 0.9452, 0.5575], ["Mg", 0.1848, 0.2115, 0.653], ["Mg", 0.6268, 0.8821, 0.8705], ["O", 0.0461, 0.882, 0.6414], ["Mg", 0.3691, 0.3772, 0.5961], ["Mg", 0.2749, 0.8702, 0.7542], ["Si", 0.8515, 0.3785, 0.7431], ["Mg", 0.6745, 0.6111, 0.4985], ["Mg", 0.5378, 0.1121, 0.5752], ["O", 0.6576, 0.4825, 0.8846], ["O", 0.2511, 0.6557, 0.6523], ["Si", 0.7907, 0.1259, 0.721], ["O", 0.0452, 0.115, 0.4627], ["O", 0.7053, 0.4202, 0.5161], ["Mg", 0.9358, 0.2697, 0.4809], ["O", 0.7767, 0.9266, 0.5067], ["O", 0.1681, 0.9785, 0.8661], ["O", 0.2897, 0.9786, 0.9456], ["Si", 0.601, 0.6689, 0.6695], ["O", 0.8892, 0.9084, 0.4386], ["O", 0.1217, 0.6213, 0.5356], ["Si", 0.4835, 0.8765, 0.7913], ["Mg", 0.4151, 0.7543, 0.8651], ["O", 0.211, 0.2908, 0.7014], ["Si", 0.2793, 0.1957, 0.5572], ["O", 0.4666, 0.8947, 0.4965], ["O", 0.7783, 0.4416, 0.952], ["Si", 0.4532, 0.3852, 0.7902], ["O", 0.8651, 0.4317, 0.6505], ["O", 0.8979, 0.8297, 0.5813], ["O", 0.354, 0.7062, 0.7284], ["O", 0.19, 0.4938, 0.7348], ["Si", 0.1179, 0.3945, 0.7109], ["Si", 0.1392, 0.0922, 0.8406], ["Mg", 0.187, 0.8164, 0.8346], ["O", 0.1266, 0.1126, 0.9733], ["O", 0.648, 0.3305, 0.6535], ["Mg", 0.2857, 0.932, 0.5795], ["O", 0.2108, 0.857, 0.701], ["O", 0.7671, 0.2553, 0.466], ["O", 0.1104, 0.5494, 0.9086], ["O", 0.4655, 0.89, 0.8958], ["O", 0.4404, 0.5239, 0.7719], ["Si", 0.813, 0.4252, 0.5494], ["O", 0.5793, 0.9308, 0.8197], ["Mg", 0.9783, 0.2571, 0.8971], ["Mg", 0.6747, 0.9774, 0.6721], ["Si", 0.7277, 0.3865, 0.9121], ["O", 0.011, 0.2507, 0.6377], ["Mg", 0.3785, 0.3419, 0.7027], ["O", 0.9966, 0.0479, 0.5922], ["O", 0.9972, 0.3469, 0.7328], ["O", 0.8156, 0.5114, 0.7376], ["Si", 0.7288, 0.4364, 0.6369], ["O", 0.1072, 0.3478, 0.804], ["Si", 0.2167, 0.284, 0.8246], ["O", 0.2512, 0.7193, 0.8785], ["O", 0.434, 0.2922, 0.7546], ["Mg", 0.969, 0.084, 0.6507], ["O", 0.6239, 0.1831, 0.5237], ["Mg", 0.0294, 0.2242, 0.5785], ["O", 0.0438, 0.3434, 0.9458], ["Mg", 0.729, 0.3903, 0.8264], ["O", 0.7399, 0.4159, 0.5895], ["Si", 0.6181, 0.1453, 0.9347], ["Si", 0.3593, 0.574, 0.6376], ["O", 0.5848, 0.7063, 0.8657], ["O", 0.873, 0.5531, 0.5412], ["O", 0.8375, 0.9673, 0.9652], ["O", 0.3836, 0.935, 0.4279], ["O", 0.2586, 0.4371, 0.9591], ["O", 0.7112, 0.0653, 0.9093], ["Mg", 0.95, 0.9608, 0.7844], ["O", 0.023, 0.7542, 0.8832], ["O", 0.5691, 0.6158, 0.7132], ["O", 0.2627, 0.211, 0.4615], ["O", 0.4689, 0.6704, 0.6472], ["O", 0.6776, 0.5673, 0.6468], ["Mg", 0.9704, 0.7012, 0.5499], ["O", 0.4677, 0.2048, 0.6826], ["O", 0.0144, 0.4202, 0.4727], ["O", 0.1305, 0.8497, 0.5709], ["Mg", 0.7954, 0.6422, 0.7728], ["O", 0.3584, 0.0785, 0.5606], ["O", 0.0319, 0.4219, 0.5906], ["Si", 0.5546, 0.2204, 0.6452], ["O", 0.6065, 0.5854, 0.4444], ["Si", 0.1685, 0.9311, 0.6633], ["Si", 0.3427, 0.8995, 0.4705], ["Mg", 0.6374, 0.0266, 0.4953], ["Si", 0.6875, 0.6088, 0.8623], ["O", 0.8474, 0.3368, 0.7891], ["O", 0.0145, 0.0897, 0.8186], ["O", 0.9068, 0.3163, 0.5382], ["O", 0.1457, 0.7585, 0.9479], ["O", 0.9569, 0.0812, 0.9094], ["O", 0.8263, 0.3299, 0.8829], ["O", 0.2423, 0.147, 0.8107], ["Si", 0.0163, 0.9048, 0.5943], ["O", 0.3441, 0.5501, 0.5908], ["Si", 0.1229, 0.4671, 0.9474], ["O", 0.044, 0.6928, 0.7317], ["Mg", 0.0374, 0.4706, 0.532], ["Mg", 0.3815, 0.3254, 0.4847], ["O", 0.378, 0.4441, 0.6554], ["O", 0.787, 0.2715, 0.7186], ["Si", 0.8558, 0.8414, 0.4783], ["O", 0.7689, 0.7287, 0.4674], ["Si", 0.9958, 0.3957, 0.6355], ["O", 0.9044, 0.7255, 0.9497], ["Mg", 0.2477, 0.6801, 0.5694], ["O", 0.3815, 0.7991, 0.5599], ["O", 0.3255, 0.3765, 0.8189], ["O", 0.9036, 0.7827, 0.7851], ["Si", 0.8914, 0.7514, 0.9039], ["Si", 0.1758, 0.1179, 0.4833], ["O", 0.6573, 0.072, 0.7244], ["O", 0.4863, 0.2568, 0.6048], ["O", 0.1312, 0.0646, 0.6719], ["O", 0.36, 0.4063, 0.4345], ["O", 0.6151, 0.0846, 0.4395], ["O", 0.6108, 0.0926, 0.6322], ["O", 0.1137, 0.6627, 0.8061], ["O", 0.5669, 0.3607, 0.8147], ["Mg", 0.9788, 0.2269, 0.7835], ["O", 0.0893, 0.5542, 0.9854], ["O", 0.2864, 0.9177, 0.6357], ["Si", 0.1391, 0.6934, 0.9058], ["O", 0.1212, 0.63, 0.4366], ["O", 0.8063, 0.6586, 0.8835], ["O", 0.358, 0.828, 0.8126], ["O", 0.647, 0.1362, 0.9827], ["O", 0.1452, 0.2244, 0.8665], ["O", 0.6087, 0.7329, 0.5359], ["O", 0.2736, 0.7743, 0.4673], ["O", 0.825, 0.8813, 0.8939], ["O", 0.2225, 0.2406, 0.598], ["O", 0.5373, 0.7487, 0.7735], ["Mg", 0.1826, 0.6484, 0.7053], ["Mg", 0.1302, 0.0166, 0.9222], ["Si", 0.0405, 0.744, 0.7744], ["O", 0.3449, 0.3104, 0.5393], ["Si", 0.5058, 0.833, 0.5395], ["Si", 0.4297, 0.9549, 0.9356], ["O", 0.6291, 0.2819, 0.923], ["O", 0.1126, 0.8738, 0.7822], ["O", 0.6434, 0.8034, 0.6689], ["O", 0.5457, 0.342, 0.4708], ["Mg", 0.1206, 0.7108, 0.4868], ["O", 0.8865, 0.0925, 0.7549], ["Mg", 0.1661, 0.5078, 0.7907], ["O", 0.2428, 0.9916, 0.488], ["O", 0.4809, 0.8845, 0.9727], ["O", 0.8304, 0.0609, 0.6799], ["Si", 0.6557, 0.2949, 0.4956]]}, "structure_after_r2scan": {"lattice_angstrom": [[11.336, 0.0, 0.0], [0.0, 11.336, 0.0], [0.0, 0.0, 34.156]], "sites_fractional": [["Ga", 0.9912, 0.0073, 0.4167], ["Ga", 0.2773, 0.2812, 0.4088], ["Ga", 0.0265, 0.499, 0.4245], ["Ga", 0.2351, 0.7204, 0.4124], ["Ga", 0.5069, 0.0051, 0.4047], ["Ga", 0.7071, 0.1998, 0.4155], ["Ga", 0.5038, 0.4698, 0.421], ["Ga", 0.705, 0.6914, 0.4166], ["As", 0.1205, 0.3759, 0.3739], ["As", 0.3786, 0.1351, 0.3687], ["As", 0.1256, 0.8786, 0.3774], ["As", 0.3832, 0.6161, 0.3752], ["As", 0.6249, 0.3606, 0.3749], ["As", 0.8701, 0.1262, 0.3743], ["As", 0.6274, 0.857, 0.3739], ["As", 0.8728, 0.6072, 0.38], ["Ga", 0.9972, 0.2505, 0.332], ["Ga", 0.2482, 0.9993, 0.3326], ["Ga", 0.9936, 0.748, 0.336], ["Ga", 0.2513, 0.5021, 0.3326], ["Ga", 0.5028, 0.2543, 0.3289], ["Ga", 0.7495, 0.9923, 0.3329], ["Ga", 0.4943, 0.7464, 0.3318], ["Ga", 0.7515, 0.4949, 0.3338], ["As", 0.125, 0.125, 0.2904], ["As", 0.375, 0.375, 0.2904], ["As", 0.125, 0.625, 0.2904], ["As", 0.375, 0.875, 0.2904], ["As", 0.625, 0.125, 0.2904], ["As", 0.875, 0.375, 0.2904], ["As", 0.625, 0.625, 0.2904], ["As", 0.875, 0.875, 0.2904], ["Ga", 0.0, 0.0, 0.2489], ["Ga", 0.25, 0.25, 0.2489], ["Ga", 0.0, 0.5, 0.2489], ["Ga", 0.25, 0.75, 0.2489], ["Ga", 0.5, 0.0, 0.2489], ["Ga", 0.75, 0.25, 0.2489], ["Ga", 0.5, 0.5, 0.2489], ["Ga", 0.75, 0.75, 0.2489], ["As", 0.125, 0.375, 0.2074], ["As", 0.375, 0.125, 0.2074], ["As", 0.125, 0.875, 0.2074], ["As", 0.375, 0.625, 0.2074], ["As", 0.625, 0.375, 0.2074], ["As", 0.875, 0.125, 0.2074], ["As", 0.625, 0.875, 0.2074], ["As", 0.875, 0.625, 0.2074], ["Ga", 0.0, 0.25, 0.1659], ["Ga", 0.25, 0.0, 0.1659], ["Ga", 0.0, 0.75, 0.1659], ["Ga", 0.25, 0.5, 0.1659], ["Ga", 0.5, 0.25, 0.1659], ["Ga", 0.75, 0.0, 0.1659], ["Ga", 0.5, 0.75, 0.1659], ["Ga", 0.75, 0.5, 0.1659], ["As", 0.125, 0.125, 0.1245], ["As", 0.375, 0.375, 0.1245], ["As", 0.125, 0.625, 0.1245], ["As", 0.375, 0.875, 0.1245], ["As", 0.625, 0.125, 0.1245], ["As", 0.875, 0.375, 0.1245], ["As", 0.625, 0.625, 0.1245], ["As", 0.875, 0.875, 0.1245], ["Ga", 0.0021, 0.9992, 0.0803], ["Ga", 0.2569, 0.2428, 0.0846], ["Ga", 0.9948, 0.5001, 0.0814], ["Ga", 0.2473, 0.7544, 0.0809], ["Ga", 0.5042, 0.994, 0.0836], ["Ga", 0.753, 0.2555, 0.0825], ["Ga", 0.4968, 0.5036, 0.0821], ["Ga", 0.7598, 0.7444, 0.0827], ["As", 0.1329, 0.3677, 0.0456], ["As", 0.3759, 0.1163, 0.0402], ["As", 0.1191, 0.8688, 0.0352], ["As", 0.3837, 0.6402, 0.0388], ["As", 0.6365, 0.3948, 0.0402], ["As", 0.8929, 0.1486, 0.0402], ["As", 0.6404, 0.8792, 0.044], ["As", 0.8802, 0.6282, 0.0371], ["Ga", 0.0483, 0.2464, 0.9933], ["Ga", 0.2332, 0.0134, 0.9968], ["Ga", 0.0271, 0.716, 0.9854], ["Ga", 0.2473, 0.5067, 0.0082], ["Ga", 0.5388, 0.228, 0.0152], ["Ga", 0.7568, 0.0224, 0.0074], ["Ga", 0.533, 0.7565, 0.9979], ["Ga", 0.733, 0.5454, 0.9906], ["Mg", 0.3425, 0.7951, 0.6713], ["Mg", 0.4863, 0.1339, 0.7362], ["Si", 0.4607, 0.6517, 0.7465], ["O", 0.4202, 0.9679, 0.7546], ["O", 0.4853, 0.0943, 0.9321], ["Si", 0.8397, 0.0118, 0.9199], ["Mg", 0.73, 0.8615, 0.5569], ["O", 0.1484, 0.1706, 0.5273], ["O", 0.9621, 0.79, 0.4983], ["O", 0.0703, 0.4569, 0.6667], ["O", 0.6192, 0.6445, 0.9743], ["O", 0.7249, 0.5758, 0.8198], ["O", 0.5738, 0.9485, 0.5565], ["Mg", 0.173, 0.216, 0.6517], ["Mg", 0.6185, 0.8918, 0.869], ["O", 0.0357, 0.8844, 0.64], ["Mg", 0.3576, 0.3826, 0.5946], ["Mg", 0.2643, 0.8764, 0.7538], ["Si", 0.8401, 0.383, 0.7422], ["Mg", 0.6686, 0.6135, 0.4978], ["Mg", 0.5275, 0.1163, 0.5739], ["O", 0.6516, 0.492, 0.8857], ["O", 0.2379, 0.6604, 0.6523], ["Si", 0.779, 0.131, 0.7197], ["O", 0.0384, 0.1167, 0.4612], ["O", 0.6956, 0.4207, 0.5149], ["Mg", 0.9293, 0.2703, 0.4794], ["O", 0.7683, 0.9291, 0.5055], ["O", 0.1605, 0.986, 0.8651], ["O", 0.2852, 0.9843, 0.9446], ["Si", 0.5866, 0.6721, 0.6678], ["O", 0.8802, 0.9113, 0.4371], ["O", 0.1114, 0.6237, 0.5336], ["Si", 0.4741, 0.8824, 0.7897], ["Mg", 0.4112, 0.7602, 0.8643], ["O", 0.199, 0.2955, 0.7003], ["Si", 0.2685, 0.1994, 0.5558], ["O", 0.4592, 0.8979, 0.4953], ["O", 0.7763, 0.4437, 0.9517], ["Si", 0.4446, 0.3921, 0.7894], ["O", 0.8523, 0.4364, 0.6496], ["O", 0.889, 0.8318, 0.5799], ["O", 0.3418, 0.7124, 0.7279], ["O", 0.1775, 0.5001, 0.7331], ["Si", 0.1062, 0.3999, 0.7093], ["Si", 0.1303, 0.098, 0.8389], ["Mg", 0.1791, 0.8212, 0.8355], ["O", 0.1234, 0.1165, 0.9736], ["O", 0.6359, 0.3342, 0.6518], ["Mg", 0.2768, 0.9359, 0.5787], ["O", 0.1967, 0.8613, 0.7004], ["O", 0.7602, 0.2559, 0.4651], ["O", 0.1088, 0.5495, 0.9082], ["O", 0.4592, 0.8985, 0.8944], ["O", 0.4289, 0.5305, 0.7711], ["Si", 0.8034, 0.4273, 0.5479], ["O", 0.5711, 0.9369, 0.8177], ["Mg", 0.9708, 0.2674, 0.8963], ["Mg", 0.6608, 0.9817, 0.6713], ["Si", 0.7218, 0.3927, 0.9118], ["O", 0.9979, 0.2547, 0.636], ["Mg", 0.3667, 0.3475, 0.7018], ["O", 0.9863, 0.0504, 0.5907], ["O", 0.9859, 0.3526, 0.7314], ["O", 0.8038, 0.5162, 0.7372], ["Si", 0.7165, 0.4402, 0.6354], ["O", 0.0998, 0.3529, 0.8021], ["Si", 0.2092, 0.2889, 0.8228], ["O", 0.2489, 0.7215, 0.878], ["O", 0.4249, 0.2994, 0.7538], ["Mg", 0.9566, 0.0877, 0.6492], ["O", 0.6149, 0.1844, 0.5224], ["Mg", 0.0179, 0.2261, 0.5771], ["O", 0.0403, 0.3453, 0.9453], ["Mg", 0.7222, 0.3974, 0.8259], ["O", 0.7301, 0.4202, 0.588], ["Si", 0.6154, 0.1501, 0.9349], ["Si", 0.3441, 0.5785, 0.6365], ["O", 0.583, 0.7154, 0.8655], ["O", 0.8615, 0.5559, 0.5387], ["O", 0.8387, 0.9752, 0.9649], ["O", 0.3775, 0.9339, 0.4265], ["O", 0.2561, 0.4376, 0.959], ["O", 0.7082, 0.0696, 0.9092], ["Mg", 0.9386, 0.9671, 0.784], ["O", 0.0236, 0.7571, 0.884], ["O", 0.5541, 0.6195, 0.7114], ["O", 0.2568, 0.2111, 0.4603], ["O", 0.4549, 0.6737, 0.6455], ["O", 0.6634, 0.5708, 0.645], ["Mg", 0.9604, 0.703, 0.5483], ["O", 0.4546, 0.2097, 0.6814], ["O", 0.0075, 0.4213, 0.4716], ["O", 0.122, 0.853, 0.5698], ["Mg", 0.7899, 0.6468, 0.773], ["O", 0.3483, 0.0828, 0.5594], ["O", 0.0179, 0.428, 0.5893], ["Si", 0.5415, 0.2247, 0.6438], ["O", 0.6009, 0.5858, 0.4436], ["Si", 0.1566, 0.9349, 0.6623], ["Si", 0.3357, 0.9003, 0.4691], ["Mg", 0.6282, 0.028, 0.4943], ["Si", 0.6853, 0.6168, 0.8631], ["O", 0.8377, 0.3408, 0.788], ["O", 0.0048, 0.0958, 0.8174], ["O", 0.8971, 0.3185, 0.5369], ["O", 0.1487, 0.7524, 0.949], ["O", 0.9531, 0.0931, 0.909], ["O", 0.8186, 0.338, 0.8815], ["O", 0.2316, 0.1517, 0.8082], ["Si", 0.0071, 0.9074, 0.5928], ["O", 0.3288, 0.5555, 0.5897], ["Si", 0.1205, 0.4681, 0.9473], ["O", 0.0314, 0.6972, 0.733], ["Mg", 0.0276, 0.473, 0.5303], ["Mg", 0.3738, 0.3267, 0.4834], ["O", 0.3642, 0.4482, 0.654], ["O", 0.7757, 0.2765, 0.7174], ["Si", 0.8475, 0.8447, 0.4769], ["O", 0.7617, 0.731, 0.4664], ["Si", 0.9822, 0.3996, 0.634], ["O", 0.9034, 0.7322, 0.9501], ["Mg", 0.237, 0.6856, 0.5667], ["O", 0.3723, 0.8035, 0.5585], ["O", 0.3199, 0.3787, 0.8187], ["O", 0.8937, 0.79, 0.786], ["Si", 0.8913, 0.758, 0.9043], ["Si", 0.1686, 0.1189, 0.4818], ["O", 0.6454, 0.0782, 0.7233], ["O", 0.4736, 0.2609, 0.6034], ["O", 0.1189, 0.0688, 0.6703], ["O", 0.3538, 0.4077, 0.4329], ["O", 0.6095, 0.0843, 0.4386], ["O", 0.598, 0.0969, 0.6312], ["O", 0.1033, 0.6689, 0.8067], ["O", 0.5599, 0.371, 0.8134], ["Mg", 0.9692, 0.2319, 0.7821], ["O", 0.0856, 0.5528, 0.9855], ["O", 0.2756, 0.9219, 0.6351], ["Si", 0.139, 0.6935, 0.9062], ["O", 0.1159, 0.6301, 0.4351], ["O", 0.8043, 0.6664, 0.8841], ["O", 0.3499, 0.834, 0.8117], ["O", 0.6463, 0.1405, 0.9827], ["O", 0.1383, 0.2301, 0.8649], ["O", 0.5999, 0.736, 0.5346], ["O", 0.2676, 0.7743, 0.4667], ["O", 0.8299, 0.8892, 0.8935], ["O", 0.2089, 0.2434, 0.5963], ["O", 0.5273, 0.7543, 0.7719], ["Mg", 0.1695, 0.6575, 0.7052], ["Mg", 0.1291, 0.0348, 0.9209], ["Si", 0.0303, 0.7512, 0.7754], ["O", 0.3331, 0.3148, 0.538], ["Si", 0.4973, 0.8364, 0.5384], ["Si", 0.4254, 0.9596, 0.9351], ["O", 0.6248, 0.2865, 0.9226], ["O", 0.1034, 0.8799, 0.7823], ["O", 0.6282, 0.8071, 0.6672], ["O", 0.5381, 0.3418, 0.4692], ["Mg", 0.1111, 0.7132, 0.4848], ["O", 0.8752, 0.0974, 0.7534], ["Mg", 0.149, 0.5146, 0.7887], ["O", 0.2349, 0.9922, 0.4862], ["O", 0.4754, 0.8847, 0.9714], ["O", 0.8178, 0.0657, 0.6786], ["Si", 0.648, 0.2957, 0.4942]]}, "definitions": "The barrier for holes is the channel's valence edge less the insulator's, and that for electrons is the insulator's conduction edge less the channel's. By our own rule, the glass's valence edge passes over one filled level for every 20 anions, which in oxides usually puts it 0.2 to 0.7 eV under the highest, and with nitrogen can put it further. Its conduction edge passes over up to as many empty levels that are spread over fewer than ten atoms.", "run_times": ["r²SCAN and HSE06 on the channel's crystal in our DFT code (8 atoms): 46 s on 16 vCPUs (Intel Xeon).", "melt, quench and vibrations of the glass with PET-MAD, 6 runs (120 atoms): 3,242 to 4,259 s each on 4 vCPUs (AMD EPYC).", "r²SCAN relaxation of the glass in our DFT code, 6 runs (120 atoms): 161 to 710 s each on 16 vCPUs (Intel Xeon).", "levels of the glass in our DFT code, once with HSE06 and twice with dielectric-dependent PBE0, 6 runs (120 atoms): 285 to 844 s each on 16 vCPUs (AMD EPYC, Intel Xeon).", "melt and quench of the insulator on the channel with PET-MAD, 10 runs (255 atoms): 648 to 1,406 s each on 16 vCPUs (AMD EPYC, Intel Xeon).", "r²SCAN relaxation of the stack in our DFT code, 10 runs (255 atoms): 219 to 550 s each on 16 vCPUs (AMD EPYC, Intel Xeon)."]}